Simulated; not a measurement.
{"formula": "NaZn2BO4", "space_group": "I-42m", "property": "electric field gradients and quadrupole couplings", "method": {"name": "r²SCAN", "program": "dft", "known_error": "In our tests on 74 crystals, 83 quadrupole couplings of various elements lay typically 10% from the measured ones, and within 25% four times in five, though small ones can be far off."}, "notes": ["The gradients are for atoms at rest. Vzz is the tensor's principal value of largest size. A coupling is the size of eQVzz/h, for the isotope's tabulated quadrupole moment Q (Stone, IAEA, INDC(NDS)-0833, 2021).", "The remaining notes are on the crystal's structure and ground state.", "The gap in r²SCAN is typically 20 to 30% too narrow, by our tests."], "structure": {"cell": {"a": 4.78, "c": 6.981}, "sites": [["Na", "2a", 0, 0, 0], ["Zn", "4d", 0, 0.5, 0.25], ["B", "2b", 0, 0, 0.5], ["O", "8i", 0.1827, 0.1827, 0.3811]], "relaxed_in": "r²SCAN", "starting_structure": "a calculated one from the Alexandria database"}, "values": {"sites": {"Na": {"Vzz_1e21_V_per_m2": 1.74, "asymmetry": 0.0, "isotope": "23Na", "quadrupole_coupling_size_MHz": 4.37, "highest_NQR_line_MHz": 2.18}, "Zn": {"Vzz_1e21_V_per_m2": 5.63, "asymmetry": 0.0, "isotope": "67Zn", "quadrupole_coupling_size_MHz": 16.6, "highest_NQR_line_MHz": 4.98}, "B": {"Vzz_1e21_V_per_m2": 0.014, "asymmetry": 0.0, "Vzz_axis": "along c", "isotope": "11B", "quadrupole_coupling_size_MHz": 0.014, "highest_NQR_line_MHz": 0.007}, "O": {"Vzz_1e21_V_per_m2": -7.07, "asymmetry": 0.53, "isotope": "17O", "quadrupole_coupling_size_MHz": 4.38, "highest_NQR_line_MHz": 1.25}}}, "ground_state": {"method": "r²SCAN", "program": "dft", "energy_above_hull_meV_per_atom": 33, "magnetic_order": "none"}, "notes_on_the_results": {"notes": ["By Löwdin's projections, B's p orbital along the axis of Vzz holds 0.61 electrons, and the two across it 0.61 each on average. These counts move charge from anions to cations, so they compare only between sites with like neighbours, and to about 0.03 electron. In our tests an imbalance of under 0.2 electron followed the gradient poorly."]}, "run_times": {"this_property": ["r²SCAN single point with electric field gradients (8 atoms, 8×8×8 k-mesh): 12 s on 4 vCPUs (Intel Xeon).", "r²SCAN single point (8 atoms, 8×8×8 k-mesh): 13 s on 4 vCPUs (Intel Xeon).", "Together these used 1.7 vCPU-minutes."]}}